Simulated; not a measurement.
{"formula": "Sr3Mn2UO9", "space_group": "P-3m1", "property": "magnetic ground state among collinear orders", "method": {"name": "r²SCAN+U (U = 1.7 eV on Mn and 1 eV on uranium)", "program": "dft", "known_error": "On oxides and halides with a U in our tests, it told rightly whether a magnet has a net moment or is an antiferromagnet in 158 of 184, missed measured ordered moments by 0.3 μB on average, and gave an order to 10 of 11 that really have none."}, "notes": ["The moments are spins alone, and a site's is that within a sphere whose radius is about 0.4 of its atom's shortest bond.", "A label such as O1 counts that element's sites, in the structure's order.", "The values with spin–orbit coupling rest on a further run, with no atom moved and the spins started along c. All the others leave it out."], "caution": "Some of these results are doubtful; see the notes after them.", "values": {"magnetic_order": "ferromagnetic", "kind_of_order_is_decided_in_this_method": false, "net_moment_μB_per_formula_unit": 8.0, "magnetisation_T": 0.47, "site_moments_μB": {"Mn": 3.47, "U": 0.17, "O1": -0.05}, "with_spin_orbit": {"sizes_of_spin_moments_μB": {"Mn": 3.47, "U": 0.15}, "net_spin_moment_μB_per_formula_unit": 7.98}, "without_it_on_the_same_k_points": {"sizes_of_spin_moments_μB": {"Mn": 3.47, "U": 0.17}, "net_spin_moment_μB_per_formula_unit": 8.0}, "list_of_orders": [{"order": "parallel spins", "energy_meV_per_magnetic_atom": 0}, {"order": "spins opposed in none of the Mn–Mn pairs at 3.94 Å and all at 5.91 Å", "energy_meV_per_magnetic_atom": 2.2}, {"order": "spins opposed in 1/6 of the Mn–Mn pairs at 3.94 Å and 1/3 at 5.91 Å", "energy_meV_per_magnetic_atom": 58}, {"order": "spins opposed in 1/3 of the Mn–Mn pairs at 3.94 Å and 2/3 at 5.91 Å", "energy_meV_per_magnetic_atom": 90}, {"order": "spins opposed in all of the Mn–Mn pairs at 3.94 Å and all at 5.91 Å", "energy_meV_per_magnetic_atom": 552}]}, "structure": {"cell": {"a": 5.667, "c": 7.124}, "sites": [["Sr", "1a", 0, 0, 0], ["Sr", "2d", "1/3", "2/3", 0.2887], ["Mn", "2d", "1/3", "2/3", 0.8454], ["U", "1b", 0, 0, 0.5], ["O", "3e", 0.5, 0, 0], ["O", "6i", 0.1679, 0.8321, 0.6745]], "relaxed_in": "r²SCAN+U (U = 1.7 eV on Mn and 1 eV on uranium)", "starting_structure": "a calculated one from the Alexandria database"}, "ground_state": {"method": "r²SCAN+U", "program": "dft", "energy_above_hull_meV_per_atom": 30}, "notes_on_the_results": {"notes": ["By their coarse meshes of k-points, the list's energies can be several meV off.", "The magnetic order is undecided, since the lowest states are too close to rank with confidence. One of them has opposed spins and no net moment, and the values are for another. The pairs that O bridges at over 140° are Mn–O–Mn at 3.94 Å (180°); and Mn–O–U at 4.09 Å (180°).", "This is the lowest state found from nine collinear starts. The list's distances and energies, per Mn, are from rougher runs with fewer k-points, on the structure relaxed from parallel spins. The list leaves out further states, from +92 up.", "The Mn ions lie on a symmetry axis and, by a rough count from the net moment, may have their d level partly filled, and no run started from a Jahn–Teller distortion that alternates from ion to ion. So r²SCAN+U could have missed a gap that needs such a distortion, or an order of the orbitals or charges.", "The electrons with a U may settle in several states, and this is the lowest that a search found in this cell.", "It is a half-metal, with its gap in the minority spin.", "The crystal comes out as a metal with its U, which suits insulators: a U favours moments, and an order of charges or orbitals that would open a gap can be missed."]}}